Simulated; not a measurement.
{"formula": "AcMgON", "space_group": "Pca2_1", "property": "refractive index and optical absorption", "method": {"name": "r²SCAN by independent particles, moved to HSE06's gap, without excitons, local fields, phonons or spin–orbit coupling", "program": "dft", "known_error": "In our tests on 54 crystals with direct gaps over 1.2 eV, it missed the refractive index measured below the gap by 3% on average, while Abbe numbers were about a quarter too high, and absorption near the edge was often only half the measured."}, "notes": ["The onsets share the error of HSE06's gap. In our tests on 150 semiconductors to which it gave 1 to 4 eV, HSE06 missed the measured gap by 0.3 eV on average, and was up to about 1 eV too narrow in ionic ones.", "The remaining notes are on the crystal's structure and ground state.", "The gap in r²SCAN is typically 20 to 30% too narrow, by our tests.", "With spin–orbit coupling a gap in r²SCAN is usually too narrow, so it needn't be nearer the real one than the gap without."], "caution": "Some of these results are doubtful; see the notes after them.", "values": {"refractive_index_at_long_wavelengths": 2.25, "electronic_permittivity": 5.05, "refractive_index_at_589_nm": 2.4, "refractive_index_at_589_nm_by_polarisation": {"along a": 2.45, "along b": 2.32, "along c": 2.42}, "birefringence_at_long_wavelengths": 0.059, "birefringence_at_589_nm": 0.129, "abbe_number": null, "onset_of_direct_absorption_at_1_per_μm_eV": 2.4, "onset_above_band_gap_eV": 0.27, "onset_of_direct_absorption_at_10_per_μm_eV": 3.51, "direct_absorption_at_589_nm_per_μm": 0, "efficiency_of_an_ideal_solar_cell_0.5_μm_thick_by_direct_absorption_percent": 13.5}, "structure": {"cell": {"a": 5.824, "b": 8.218, "c": 5.557}, "sites": [["Mg", "4a", 0.0613, 0.0984, 0], ["Ac", "4a", 0.0202, 0.6604, 0.0092], ["O", "4a", 0.1323, 0.0677, 0.6536], ["N", "4a", 0.0352, 0.6511, 0.528]], "relaxed_in": "r²SCAN", "starting_structure": "a calculated one from the Open Quantum Materials Database"}, "ground_state": {"method": "r²SCAN", "program": "dft", "energy_above_hull_meV_per_atom": 65, "magnetic_order": "none"}, "notes_on_the_results": {"notes": ["Every transition is moved up by 0.62 eV, which makes the least direct gap 2.14 eV, as in HSE06. That is also its band gap, to within 0.02 eV.", "The transition across r²SCAN's least direct gap, at Γ, is forbidden or nearly so: its Kane energy 2|p|²/m is under 0.01 eV. The first transition at that point whose mean Kane energy is 1 eV or more lies 1.07 eV higher.", "Some polarisation reaches 1 per μm at 2.34 eV, and at 2.93 eV all of them do, a spread of 0.59 eV. By axis, it is first reached at 2.34 eV along a, 2.93 eV along b and 2.41 eV along c.", "Up to 9 eV, the mean ε₂, smoothed by 0.1 eV, has a peak of 7.1 at 7.3 eV.", "The mean index rises by 0.1356 from 656 to 486 nm, for an Abbe number of 10.3, which doesn't count, since the crystal absorbs at or near those wavelengths.", "Sunlight (AM1.5G) offers 11.9 mA/cm² above the band gap of 2.13 eV, of which a film 500 nm thick on a mirror, with no reflection at its front, absorbs 8.1. With only the radiative loss of a perfect absorber with that gap, a film's efficiency would be 13.5%.", "Spin–orbit coupling, which is left out, narrows the least direct gap by 0.19 eV, and may move the onsets by as much. The absorption at 589 nm could then be much stronger."]}, "run_times": {"this_property": ["HSE06 single point (16 atoms, 32 k-points): 39 s on 16 vCPUs (Intel Xeon).", "r²SCAN single point with independent-particle optics, 2 runs (16 atoms, 72 k-points): 67 s (1 k-point for the optics, 73 empty bands) and 18 min (103 empty bands, k·p interpolation between the k-points) on 4 vCPUs (Intel Xeon).", "Together these used 88 vCPU-minutes."]}}